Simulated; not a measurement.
{"formula": "YAlSe3", "space_group": "Ama2", "property": "dielectric response", "method": {"name": "r²SCAN perturbation theory for the field, and r²SCAN+rVV10 finite displacements for the vibrations, at 0 K", "program": "dft", "known_error": "In our tests against measurements, in r²SCAN, electronic permittivities of main-group and closed-shell compounds were typically 4% too high (65 crystals), and static ones under 20 were 4% off (85, mostly measured at room temperature)."}, "notes": ["The indices and the reflectance, at normal incidence, hold well below the gap and above the vibrations, and the polarisability is by Clausius and Mossotti's relation. A single permittivity is a mean over directions, and the single index and the reflectance follow from the mean electronic permittivity. The principal indices are listed lowest first, and the birefringence is their spread.", "Tensors have x along a and y in the plane of a and b, and a Born tensor is that of the atom at its site's listed position, with a row for each direction of the field. An element's sites are numbered in the structure's order.", "The listed frequencies are harmonic, at Γ and transverse, with each degenerate set given once. Stability away from Γ wasn't calculated.", "The remaining notes are on the crystal's structure and ground state.", "The gap in r²SCAN+rVV10 is typically 20 to 30% too narrow, by our tests."], "caution": "Some of these results are doubtful; see the notes after them.", "structure": {"cell": {"a": 4.005, "b": 21.856, "c": 6.589}, "sites": [["Y", "4b", 0.25, 0.1692, 0], ["Al", "4b", 0.25, 0.3805, 0.0677], ["Se", "4b", 0.25, 0.0718, 0.7078], ["Se", "4b", 0.25, 0.2807, 0.2311], ["Se", "4b", 0.25, 0.3914, 0.7138]], "relaxed_in": "r²SCAN+rVV10", "starting_structure": "a calculated one from the Alexandria database"}, "values": {"static_permittivity": 9.0, "electronic_permittivity": 5.23, "ionic_permittivity": 3.76, "refractive_index": 2.29, "principal_refractive_indices": [2.094, 2.378, 2.379], "birefringence": 0.285, "reflectance_below_the_gap": 0.153, "electronic_polarisability_Å3_per_formula_unit": 20.1, "static_permittivity_tensor": [[10.9, 0, 0], [0, 5.69, 0], [0, 0, 10.4]], "electronic_permittivity_tensor": [[5.65, 0, 0], [0, 4.38, 0], [0, 0, 5.66]], "born_charges_e": [{"site": "Y", "mean": 3.45, "tensor": [[4.01, 0, 0], [0, 2.44, 0.56], [0, 0.14, 3.91]]}, {"site": "Al", "mean": 2.44, "tensor": [[2.79, 0, 0], [0, 1.49, 0.13], [0, -0.32, 3.04]]}, {"site": "Se1", "mean": -1.71, "tensor": [[-2.46, 0, 0], [0, -0.99, -0.23], [0, -0.35, -1.69]]}, {"site": "Se2", "mean": -2.12, "tensor": [[-2.01, 0, 0], [0, -2.08, -0.33], [0, -0.53, -2.28]]}, {"site": "Se3", "mean": -2.06, "tensor": [[-2.34, 0, 0], [0, -0.86, -0.39], [0, -0.61, -2.98]]}], "infrared_active_frequencies_cm-1": [44, 70, 74, 78, 90, 103, 106, 121, 142, 166, 169, 172, 176, 194, 198, 223, 223, 294, 325, 340, 395, 399], "permittivity_that_each_adds": [0.01, 0.01, 0.02, 0.01, 0.01, 0.05, 0.1, 0.14, 0.14, 0.49, 1.12, 0.0, 0.08, 0.05, 0.35, 0.17, 0.07, 0.48, 0.17, 0.0, 0.28, 0.0], "other_optical_frequencies_cm-1": [31, 92, 123, 170, 295], "highest_polar_longitudinal_frequency_cm-1": 429}, "ground_state": {"method": "r²SCAN+rVV10", "program": "dft", "energy_above_hull_meV_per_atom": 35, "magnetic_order": "none"}, "notes_on_the_results": {"notes": ["Light that passes straight through the layers has indices of 2.378 and 2.379, which differ by 0.001.", "For a field straight across the layers the static permittivity is 5.69. Of the 3.76 that the ions add to the mean permittivity, 1.12 comes from the vibration at 169 cm⁻¹ (kinetic energy 55% Y and 45% Se), 0.49 from that at 166 cm⁻¹ (68% Se and 30% Y) and 0.48 from that at 294 cm⁻¹ (76% Al and 24% Se). The lowest vibration that adds 0.1 or more is at 106 cm⁻¹ (54% Y and 44% Se), and adds 0.10. The polar vibrations' mean frequency, weighted by what each adds and taken over inverse squares, is 180 cm⁻¹. That leaves out those under 103 cm⁻¹, which together add only 0.06.", "The lowest optical vibration's kinetic energy is 64% Se and 30% Y, and the highest one's 85% Al and 13% Se.", "In this method a strain lowers the structure's energy, so it is mechanically unstable, and these values are for it undistorted.", "The remaining notes are on the crystal's structure and ground state.", "Another structure of this formula, one from Alexandria in space group Pm, lies 10 meV per atom below the crystal."]}, "run_times": {"this_property": ["r²SCAN+rVV10 finite-difference Γ-point phonons with their ground state (10 atoms, 60 k-points): 1.8 min on 16 vCPUs (Intel Xeon).", "r²SCAN DFPT permittivity and Born charges with their ground state (10 atoms, 60 k-points, further k-points of its own for the field's response): 36 s on 16 vCPUs (Intel Xeon).", "Together these used 38 vCPU-minutes."]}}